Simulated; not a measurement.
{"formula": "InSnTe", "space_group": "R-3m", "property": "Seebeck coefficient against doping and temperature", "of": {"carriers": "holes"}, "method": {"name": "Boltzmann equation at a constant relaxation time, on HSE06's bands with spin–orbit coupling, as our own script fitted them to its levels and r²SCAN's", "program": "The DFT code and BoltzTraP2 26.3.1", "known_error": "In our tests on five undoped semimetals at 300 K, it had the wrong sign in two, and missed the measured coefficients by 8 to 79 μV/K, while it gave another, Fe₂VAl, a false gap of about 1 eV. In later tests with the DFT code on ScAs and WSi₂, whose bands overlap by over 1 eV, it had the right signs, and missed their small coefficients by up to 7 μV/K. In our tests on 16 doped crystals with gaps under 1 eV in r²SCAN, it missed 66 measured coefficients by 20 μV/K in the median, and nine in ten by under 70."}, "notes": ["BoltzTraP2 interpolated the bands from 166 k-points that symmetry leaves distinct, and misses further points near the edges by about 2 meV.", "The undoped values hang on the gap, and the coefficient above all on the assumption that electrons and holes have the same relaxation time. At 300 K they hold only for a perfect crystal, since a real one's defects can outnumber so few carriers.", "Each mass is that of one parabolic band with as many holes and the same conductivity or Seebeck coefficient. Those are of the holes alone, and count the undoped crystal's own among them.", "The values without an axis are for grains of all orientations side by side.", "While one sign of carrier conducts, the coefficient depends on how the relaxation time changes with energy, and not on its length. The second set of values has scattering in proportion to the density of states, which in doped crystals missed measurements by more, nearly always falling short, and sometimes had the wrong sign.", "Doping only moves the Fermi level in the static crystal's bands, which is crude at 10²¹ per cm³. Phonon drag and polarons are left out, and whether the crystal can be so doped or so heated isn't calculated."], "caution": "Some of these results are doubtful; see the notes after them.", "values": {"net_doping_per_cm3": [1e+18, 1e+19, 1e+20, 1e+21], "seebeck_coefficient_microvolt_per_K": {"300 K": [286, 144, 59, null], "600 K": [152, 245, 108, null], "900 K": [-43, 222, 149, null]}, "seebeck_coefficient_with_scattering_by_density_of_states_microvolt_per_K": {"300 K": [173, 40, 23, null], "600 K": [-179, 78, 39, null], "900 K": [-144, -102, 49, null]}, "seebeck_coefficient_by_axis_microvolt_per_K": {"a": {"300 K": [370, 219, 69, null], "600 K": [161, 299, 124, null], "900 K": [-35, 256, 166, null]}, "c": {"300 K": [263, 109, 42, null], "600 K": [144, 201, 83, null], "900 K": [-50, 183, 121, null]}}, "conductivity_over_relaxation_time_1e18_per_ohm_m_s": {"300 K": [0.2, 1.5, 8.7, null], "600 K": [0.22, 1.1, 7.9, null], "900 K": [0.74, 1.1, 7.2, null]}, "conductivity_over_relaxation_time_by_axis_1e18_per_ohm_m_s": {"a": {"300 K": [0.066, 0.7, 8.1, null], "600 K": [0.14, 0.76, 7.4, null], "900 K": [0.56, 0.85, 6.7, null]}, "c": {"300 K": [0.48, 3.1, 9.8, null], "600 K": [0.38, 1.9, 9.1, null], "900 K": [1.1, 1.5, 8.1, null]}}, "undoped_seebeck_coefficient_microvolt_per_K": {"300 K": -142, "600 K": -100, "900 K": -90}, "undoped_seebeck_coefficient_with_scattering_by_density_of_states_microvolt_per_K": {"300 K": -330, "600 K": -185, "900 K": -136}, "undoped_seebeck_coefficient_by_axis_microvolt_per_K": {"a": {"300 K": -275, "600 K": -116, "900 K": -89}, "c": {"300 K": -60, "600 K": -87, "900 K": -91}}, "undoped_conductivity_over_relaxation_time_1e18_per_ohm_m_s": {"300 K": 0.013, "600 K": 0.24, "900 K": 0.79}, "undoped_conductivity_over_relaxation_time_by_axis_1e18_per_ohm_m_s": {"a": {"300 K": 0.0073, "600 K": 0.16, "900 K": 0.6}, "c": {"300 K": 0.024, "600 K": 0.39, "900 K": 1.2}}, "undoped_carriers_of_each_sign_per_cm3": {"300 K": 1.6e+16, "600 K": 4.5e+17, "900 K": 2.2e+18}, "fermi_level_below_the_valence_band_top_eV": {"300 K": [-0.02, 0.06, 0.19, null], "600 K": [-0.12, 0.0, 0.17, null], "900 K": [-0.18, -0.07, 0.14, null]}, "conductivity_mass_in_electron_masses": {"300 K": [0.14, 0.19, 0.32, null], "600 K": [0.23, 0.25, 0.35, null], "900 K": [0.31, 0.32, 0.39, null]}, "seebeck_mass_in_electron_masses": {"300 K": [0.2, 0.27, 0.43, null], "600 K": [0.32, 0.34, 0.43, null], "900 K": [0.38, 0.39, 0.44, null]}, "highest_power_factor_over_relaxation_time_1e10_W_per_m_K2_s": {"300 K": 3.8, "600 K": 9.9, "900 K": 16}, "doping_at_that_power_factor_per_cm3": {"300 K": 4e+19, "600 K": 6e+19, "900 K": 1e+20}, "seebeck_coefficient_at_that_power_factor_microvolt_per_K": {"300 K": 94, "600 K": 138, "900 K": 147}, "with_a_coefficient_of_at_least_100_microvolt_per_K": {"highest_power_factor_over_relaxation_time_1e10_W_per_m_K2_s": {"300 K": 3.8}, "doping_at_that_power_factor_per_cm3": {"300 K": 3e+19}, "seebeck_coefficient_at_that_power_factor_microvolt_per_K": {"300 K": 101}}, "gap_of_these_bands_eV": 0.2}, "structure": {"cell": {"a": 4.45, "c": 37.613}, "sites": [["In", "6c", 0, 0, 0.2454], ["Sn", "6c", 0, 0, 0.3197], ["Te", "6c", 0, 0, 0.1224]], "relaxed_in": "r²SCAN+rVV10", "starting_structure": "a calculated one, made by putting other elements into a structure from the Materials Project or the Crystallography Open Database and relaxing it with the learned potential PET-OMat"}, "ground_state": {"method": "r²SCAN+rVV10", "program": "dft", "energy_above_hull_meV_per_atom": 16, "magnetic_order": "none"}, "notes_on_the_results": {"notes": ["The bands are r²SCAN's, corrected by a fit to HSE06's own levels at 92 k-points. Near the edges the fit misses a point that is left out of it by about 20 meV, on average.", "The bands have a gap of 0.20 eV, against next to no gap or overlap in r²SCAN with spin–orbit coupling. HSE06 was made self-consistent on a thin k-mesh, which can widen a narrow gap by about 0.05 eV.", "Within 0.3 eV of their top, the valence bands have maxima at the zone-boundary point k = (0, 0, 1.5) (one valley) and at Γ (one valley, 0.11 eV lower). Here k is in the reciprocal axes of the conventional cell. Valleys with a barrier of under 15 meV between them count as one.", "The undoped crystal's own electrons and holes change the coefficient by 10 μV/K or more up to 10¹⁸ per cm³ at 600 K and up to 10¹⁹ at 900 K, and the second set's often at heavier doping and lower temperature too. Those values, of which some even have their sign reversed, hang on the gap, and on giving electrons and holes the same relaxation time.", "A null Seebeck coefficient at one doping is where the Fermi level would lie over 0.5 eV beyond the gap, which wasn't calculated.", "The highest power factor is sought among the dopings of 10¹⁷ to 10²¹ per cm³ that give the coefficient the carriers' own sign, and leave the Fermi level within 0.5 eV of the gap. At 300 K its coefficient is under 100 μV/K in size, so the carriers' own conduction of heat would leave a poor thermoelectric.", "The remaining notes are on the crystal's structure and ground state.", "In r²SCAN+rVV10, a gap as narrow as this crystal's is often half the real one, or less."]}, "run_times": {"this_property": ["r²SCAN single point, 2 runs (6 atoms): 6 s (50 k-points) and 8 s (196 k-points) on 4 vCPUs (AMD EPYC).", "r²SCAN single point with band energies, 3 runs (6 atoms, 98 k-points): from 6 s (bands at 14 k-points) to 9 s (bands at 88 k-points) on 4 vCPUs (AMD EPYC), summing to 21 s.", "r²SCAN+SOC single point with band energies, 4 runs (6 atoms, 100 k-points): from 10 s (bands at 104 k-points) to 25 s (bands at 41 k-points) on 16 vCPUs, summing to 66 s.", "r²SCAN+SOC single point with band energies (6 atoms, 100 k-points, bands at 4 k-points): 14 s on 4 vCPUs (Intel Xeon).", "Gaussian-process model of a hybrid's correction to the bands, 5 runs: 1 to 2 s each on 4 vCPUs (Intel Xeon), summing to 6 s.", "HSE06+SOC single point with band energies, 4 runs (6 atoms, 16 k-points, light settings): from 50 s (bands at 20 k-points) to 4.3 min (bands at 28 k-points) on 16 vCPUs, summing to 8.2 min.", "BoltzTraP2, band interpolation and Boltzmann transport (6 atoms, 5 bands, 166 irreducible k-points): 11 s on 4 vCPUs (Intel Xeon).", "BoltzTraP2, band interpolation and search for valleys (6 atoms, 5 bands, 166 irreducible k-points): 7 s on 4 vCPUs (Intel Xeon).", "Together these used 2.6 vCPU-hours."]}}